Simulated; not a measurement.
{"formula": "Y4InSi", "space_group": "P2_1/m", "property": "relaxed structure and formation energy", "method": {"name": "r²SCAN", "program": "dft", "known_error": "On alloys and other crystals with few anions or none in our tests, it missed measured formation enthalpies by 0.05 eV per atom and volumes by 1.5% on average. Its competing phases and elements may have used any of our builds. Put on one zero, their energies agreed within 0.13 meV per atom in nine of ten, but about one magnetic run in fifty ended in another state."}, "notes": ["A learned potential took the relaxation's first steps, and DFT finished it. No distortion of lower symmetry was looked for, except any that an order of spins or orbitals brings, so the crystal may be unstable against one.", "The hull is built from a list of measured and predicted phases of these elements, in the same method. Most of those were relaxed by a learned potential and then loosely by DFT, which in a few left the potential's cell as it was.", "In our tests the cohesive energies of 22 transition metals missed by 0.4 eV per atom on average, and a compound carries its elements' errors in proportion.", "The states at the Fermi level are averaged over about 0.1 eV.", "A label such as Y1 counts that element's sites, in the structure's order.", "The formation energy is relative to hcp Y (ferromagnetic in r²SCAN, unlike the real metal; the moments lower that metal by about 40 meV per Y atom), tetragonal In and diamond Si.", "Our list of phases has no other structure of this formula, so none was compared."], "caution": "Some of these results are doubtful; see the notes after them.", "structure": {"cell": {"a": 5.767, "b": 6.728, "c": 8.586, "beta": 99.72}, "sites": [["Y", "2e", 0.1515, 0.25, 0.0534], ["Y", "2e", 0.8076, 0.25, 0.6383], ["Y", "4f", 0.331, 0.5085, 0.746], ["In", "2e", 0.2348, 0.25, 0.4201], ["Si", "2e", 0.6507, 0.25, 0.9605]], "relaxed_in": "r²SCAN", "before_relaxation": {"source": "a calculated one from the Alexandria database", "space_group": "P2_1/m", "cell": {"a": 5.736, "b": 6.739, "c": 8.595, "beta": 99.46}, "sites": [["Y", "2e", 0.1515, 0.25, 0.0542], ["Y", "2e", 0.8087, 0.25, 0.6371], ["Y", "4f", 0.334, 0.5079, 0.7497], ["In", "2e", 0.2351, 0.25, 0.422], ["Si", "2e", 0.6506, 0.25, 0.9597]]}}, "values": {"formation_energy_eV_per_atom": -0.538, "energy_above_hull_meV_per_atom": 61, "cohesive_energy_eV_per_atom": 4.46, "band_gap_eV": 0.0, "states_at_fermi_level_per_eV_per_atom": 0.6, "unenhanced_sommerfeld_coefficient_mJ_per_K2_per_mol_of_atoms": 1.41, "density_g_per_cm3": 5.04, "volume_Å3_per_atom": 27.36, "magnetic_order": "ferromagnetic", "kind_of_order_is_decided_in_this_method": false, "net_moment_μB_per_formula_unit": 0.8, "dimensions_of_bonding": 3, "is_polar": false, "nearest_neighbours_Å": {"Y–Si": 2.86, "Y–In": 3.1}, "neighbours": {"Y1": "4 Si (1 at 2.86, 1 at 3.11 and 2 at 3.56 Å), 1 In at 3.10 Å and 9 Y at 3.46 to 3.87 Å", "Y2": "1 Si at 3.05 Å, 4 In (1 at 3.34, 2 at 3.40 and 1 at 3.51 Å) and 7 Y at 3.47 to 3.77 Å", "Y3": "2 Si at 2.94 and 2.98 Å, 7 Y at 3.25 to 3.64 Å and 3 In (1 at 3.26, 1 at 3.49 and 1 at 3.71 Å)", "In": "11 Y at 3.10 to 3.71 Å", "Si": "9 Y (7 at 2.86 to 3.11 and 2 at 3.56 Å)"}, "shortest_distances_of_other_pairs_Å": {"Si–Si": 3.9}, "lowest_mixture_of_other_formulas": [{"formula": "Y5InSi2", "space_group": "I4/mcm", "share_of_atoms": 0.667, "formation_energy_eV_per_atom": -0.712, "structure_is_from": "Alexandria"}, {"formula": "Y2In", "space_group": "P6_3/mmc", "share_of_atoms": 0.25, "formation_energy_eV_per_atom": -0.495, "structure_is_from": "the Materials Project"}, {"formula": "Y", "share_of_atoms": 0.083}], "energy_above_that_mixture_meV_per_atom": 61}, "notes_on_the_results": {"notes": ["The magnetic order is undecided, since a rougher run with opposed spins, which are slight within the atomic spheres, ended near or below parallel spins and wasn't followed up. DFT often gives a metal weak moments that the real one lacks, so this one's may not be real."]}, "run_times": {"relaxation_and_ground_state": ["The learned potential PET-MAD, first guess at the structure, which DFT may not use (12 atoms): 13 s on 4 vCPUs (AMD EPYC).", "r²SCAN single point, 2 runs (12 atoms): 26 s (96 k-points, light settings) and 36 s (30 k-points, spin-polarised) on 4 vCPUs (Intel Xeon).", "r²SCAN single point, 11 runs: from 11 s (12 atoms, 96 k-points, spin-polarised, light settings) to 63 s (12 atoms, 280 k-points, spin-polarised) on 16 vCPUs, summing to 4.5 min.", "r²SCAN relaxation, 2 runs (12 atoms, 126 k-points, 6 steps): 16 s and 31 s (spin-polarised) on 16 vCPUs (AMD EPYC).", "r²SCAN single point with band energies (12 atoms, 280 k-points, bands at 217 k-points, spin-polarised): 62 s on 16 vCPUs (AMD EPYC).", "Together these used 1.8 vCPU-hours."]}}